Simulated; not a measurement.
{"formula": "RbBa4Sb3O", "space_group": "I4/mcm", "property": "Mössbauer parameters", "of": {"nucleus": "121Sb"}, "method": {"name": "r²SCAN+rVV10", "program": "dft", "known_error": "In our tests its isomer shifts missed 16 measured ones by 0.5 mm/s on average, and its quadrupole couplings missed 83 measured ones of various elements, three of them Sb's, by 10% in the median."}, "notes": ["The parameters are for atoms at rest. Velocities are for the γ ray of 37.13 keV. The coupling is eQVzz, for the ground level's tabulated quadrupole moment Q of −543 mb (Stone, IAEA, INDC(NDS)-0833, 2021). A site's number counts its element's sites in the structure's order.", "The isomer shift is against InSb, from the density at the nucleus by a straight line that is fitted to the measured shifts of 16 sites. In our tests that line put InSb itself at +0.47 mm/s, and not at zero. How well it ranks similar crystals hasn't been tested.", "Spin–orbit coupling is left out, which can move the gradients at and beside Sb. In our tests it moved some heavy elements' by next to nothing, and Bi's in Bi₂Se₃ by over half.", "The remaining notes are on the crystal's structure and ground state.", "Without spin–orbit coupling, a narrow gap in r²SCAN+rVV10 of a compound of Sb, Te, Hg or Tl can be too wide as well as too narrow."], "structure": {"cell": {"a": 8.954, "c": 16.461}, "sites": [["Rb", "4c", 0, 0, 0], ["Ba", "16l", 0.1577, 0.6577, 0.1549], ["Sb", "4a", 0, 0, 0.25], ["Sb", "8h", 0.3863, 0.8863, 0], ["O", "4b", 0, 0.5, 0.25]], "relaxed_in": "r²SCAN+rVV10", "starting_structure": "a calculated one from the Materials Project"}, "values": {"sites": {"Sb1": {"isomer_shift_mm_per_s": 1.28, "quadrupole_coupling_mm_per_s": -0.55, "Vzz_1e21_V_per_m2": 1.26, "asymmetry": 0, "Vzz_axis": "along c"}, "Sb2": {"isomer_shift_mm_per_s": 0.57, "quadrupole_coupling_mm_per_s": -20.63, "Vzz_1e21_V_per_m2": 47.1, "asymmetry": 0.13, "Vzz_axis": "at right angles to c (towards a neighbouring Sb)"}}, "mean_isomer_shift_mm_per_s": 0.8}, "ground_state": {"method": "r²SCAN+rVV10", "program": "dft", "energy_above_hull_meV_per_atom": 0, "magnetic_order": "none"}, "notes_on_the_results": {"notes": ["By Löwdin's projections, Sb1's valence shell holds 1.56 s and 4.09 p electrons, of which the p orbital along the axis of Vzz holds 1.40 electrons, and the two across it 1.35 each on average; Sb2's valence shell holds 1.58 s and 3.88 p electrons, of which the p orbital along the axis of Vzz holds 0.94 electrons, and the two across it 1.47 each on average. These counts move charge from anions to cations, so they compare only between sites with like neighbours, and to about 0.03 electron. In our tests such counts followed large changes of a gradient, but not always those of about 10%. In a few test crystals an s electron was worth about −19 mm/s of shift, and a p electron +1."]}, "run_times": {"this_property": ["r²SCAN+rVV10 single point with electric field gradients (18 atoms, 75 k-points): 28 s on 16 vCPUs (AMD EPYC).", "r²SCAN+rVV10 single point (18 atoms, 75 k-points): 16 s on 16 vCPUs (AMD EPYC).", "Together these used 12 vCPU-minutes."]}}